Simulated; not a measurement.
{"formula": "KMgP3O9", "space_group": "R3", "property": "refractive index and optical absorption", "method": {"name": "r²SCAN by independent particles, moved to HSE06's gap, without excitons, local fields, phonons or spin–orbit coupling", "program": "dft", "known_error": "In our tests on 54 crystals with direct gaps over 1.2 eV, it missed the refractive index measured below the gap by 3% on average, while Abbe numbers were about a quarter too high, and absorption near the edge was often only half the measured."}, "notes": ["The onsets share the error of HSE06's gap. In our tests on 19 crystals other than halides to which it gave over 6 eV, HSE06 missed the measured gap, mostly an edge of absorption, by 0.65 eV on average, and was usually too narrow.", "The remaining notes are on the crystal's structure and ground state.", "The gap in r²SCAN is typically 20 to 30% too narrow, by our tests."], "structure": {"cell": {"a": 10.184, "c": 7.005}, "sites": [["K", "3a", 0, 0, 0], ["Mg", "3a", 0, 0, 0.4917], ["P", "9b", 0.1031, 0.7595, 0.3594], ["O", "9b", 0.0526, 0.6979, 0.5728], ["O", "9b", 0.0769, 0.888, 0.3204], ["O", "9b", 0.188, 0.0779, 0.6656]], "relaxed_in": "r²SCAN", "starting_structure": "a calculated one from the Open Quantum Materials Database"}, "values": {"refractive_index_at_long_wavelengths": 1.49, "electronic_permittivity": 2.22, "refractive_index_at_589_nm": 1.5, "refractive_index_at_589_nm_by_polarisation": {"across c": 1.5, "along c": 1.49}, "birefringence_at_long_wavelengths": 0.013, "birefringence_at_589_nm": 0.013, "abbe_number": 85, "onset_of_direct_absorption_at_1_per_μm_eV": 8.39, "onset_above_band_gap_eV": 0.88, "onset_of_direct_absorption_at_10_per_μm_eV": 9.23, "direct_absorption_at_589_nm_per_μm": 0, "efficiency_of_an_ideal_solar_cell_0.5_μm_thick_by_direct_absorption_percent": 0.0}, "ground_state": {"method": "r²SCAN", "program": "dft", "energy_above_hull_meV_per_atom": 0, "magnetic_order": "none"}, "notes_on_the_results": {"notes": ["Every transition is moved up by 1.12 eV, which makes the least direct gap 7.55 eV, as in HSE06. The band gap in HSE06 is 7.51 eV, and without phonons nothing is absorbed between the two.", "The transition across r²SCAN's least direct gap, at Γ, is weak: its Kane energy 2|p|²/m is 0.08 eV, as a mean over polarisations (0.00 across c and 0.25 along c). The first transition at that point whose mean Kane energy is 1 eV or more lies 1.13 eV higher.", "Direct absorption that is under 1 per μm, but can still matter in a thick piece, begins at the least direct gap of 7.55 eV.", "The polarisations' onsets lie close together: their spread, from where one reaches 1 per μm to where all do, is 0.04 eV.", "Up to 15 eV, the mean ε₂, smoothed by 0.1 eV, has peaks of 2.7 at 11.4 eV and 2.1 at 14.5 eV."]}, "run_times": {"this_property": ["HSE06 single point with band energies (14 atoms, 3×3×3 k-mesh, bands at 4 k-points): 28 s on 16 vCPUs (Intel Xeon).", "r²SCAN single point with independent-particle optics (14 atoms, 100 k-points, 92 bands, k·p interpolation between the k-points): 55 s on 4 vCPUs (Intel Xeon).", "r²SCAN single point with independent-particle optics (14 atoms, 100 k-points, 1 k-point for the optics, 31 empty bands): 25 s on 4 vCPUs (Intel Xeon).", "Together these used 13 vCPU-minutes."]}}